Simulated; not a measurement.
{"formula": "Sr2Pb2EuCu3O8", "space_group": "P4/mmm", "property": "magnetic ordering temperature, exchange couplings and magnons", "method": {"name": "r²SCAN+U (U = 3 eV on Cu and 5.4 eV on Eu) linear response, with a classical Monte Carlo", "program": "The DFT code and UppASD 6.0.2", "known_error": "Our tests had too few crystals with such spins to give its error."}, "notes": ["These values belong to the calculated collinear order, which may well not be the real one, and another order would have others.", "The spins are turned slightly, with all the electrons free to relax, and the energy is mapped on E = −Σ J e·e over pairs of unit vectors, so a positive J favours parallel spins.", "The response is on a k-mesh of 72 points, with 332 empty bands and a smearing of 0.05 eV.", "The Curie–Weiss temperature is much rougher than an ordering temperature, and can have the wrong sign where couplings compete.", "With a U the couplings and magnons may still be too strong. Classical spins order too low, which can hide that in the temperature.", "On Cu, r²SCAN's magnons are probably too high, as Sr₂CuO₂Cl₂'s are by over half.", "An element's sites are numbered as they come in the structure.", "The values leave out spin–orbit coupling.", "The remaining notes are on the crystal's structure and ground state.", "r²SCAN puts Eu's filled 4f levels too high, which narrows the gap of a compound of divalent Eu or closes it, and its volume can be 5% too small. It also binds trivalent Eu too weakly, by about 0.6 eV for each Eu atom beyond its usual error, in our test against measurement.", "Beside the open 4f shell of trivalent Ce, Eu or Yb, the gap in r²SCAN+U usually opens at the 4f levels, and was 4 to 8 times too narrow in our tests on five oxides.", "r²SCAN+U can choose the wrong magnetic order, or give one to a crystal that really has none.", "Where Cu is beyond divalent, the gap and the moments can be false: r²SCAN with a U gave both to LaCuO₃, whose films are paramagnetic metals (Wang et al., arXiv:2504.07369, 2025)."], "caution": "Some of these results are doubtful; see the notes after them.", "structure": {"cell": {"a": 3.822, "c": 15.867}, "sites": [["Sr", "2g", 0, 0, 0.2209], ["Pb", "2h", 0.5, 0.5, 0.3868], ["Eu", "1a", 0, 0, 0], ["Cu", "1b", 0, 0, 0.5], ["Cu", "2h", 0.5, 0.5, 0.1073], ["O", "2g", 0, 0, 0.3828], ["O", "2h", 0.5, 0.5, 0.2515], ["O", "4i", 0, 0.5, 0.0948]], "relaxed_in": "r²SCAN+U (U = 3 eV on Cu)", "starting_structure": "a calculated one from the Materials Project"}, "values": {"neel_temperature_K": null}, "ground_state": {"method": "r²SCAN+U", "program": "dft", "energy_above_hull_meV_per_atom": 6, "magnetic_order": "antiferromagnetic"}, "notes_on_the_results": {"notes": ["None of the figures below is given as a value, since its Eu has the moment of the trivalent ion, whose real orbital moment cancels its spin, so that the real crystal may lack the model's spins on Eu.", "In this calculation it is an insulator. Its spins are Eu 5.99 and Cu2 0.74 μB, with what they induce around them.", "The chief couplings in meV, each with the first atom's number of such neighbours and how their spins lie: Eu–Cu2 −1.2 (8 at 3.19 Å, half opposed); Cu2–Cu2 −1.2 (1 at 3.40 Å, opposed), −25.6 (4 at 3.82 Å, opposed), +3.9 (4 at 5.41 Å, parallel), −2.1 (4 at 7.64 Å, parallel), −0.7 (8 at 8.55 Å, opposed); Eu–Eu +0.02 (4 at 3.82 Å, opposed).", "All of one atom's couplings add up to: Eu −0.25, Cu2 +119 meV. In such a sum each counts as positive where it favours this order. The model fades them out between 7 and 14 Å, and each sum is of the faded ones, though the chief couplings are given whole. In the model, parallel spins lie 76 meV per spin above this order, with the structure held.", "Cooled in UppASD, the model ends in a spiral or canted state, 0.05 meV per spin below this order. That gain is 0.1% of the cooled state's energy. In that state the Eu–Cu2 pairs at 3.19 Å that are parallel in this order have a mean cosine of −0.02, and the Eu–Cu2 pairs at 3.19 Å that are opposed in this order have a mean cosine of −0.02.", "In a classical Monte Carlo (UppASD) the cooled state orders at 75 K, against 459 K in mean field. That state isn't the collinear order that was calculated. In one direction its order has next to no stiffness, since its layers or chains are hardly coupled or since couplings cancel, and a lone layer or chain of such spins never quite orders. So the Monte Carlo's figure is only an estimate: the temperature at which the order spreads across the finite sample that was simulated, or across one of its layers. Whether and where the real crystal orders would depend on its anisotropy and on quantum fluctuations, which are left out. The Curie–Weiss temperature is −20 K.", "With the same couplings, quantum spins that all had one S would have mean-field and Curie–Weiss temperatures (S + 1)/S times as large as these classical ones. But the model's moments differ in size, and if the real spins do too, no such factor holds.", "The remaining notes are on the crystal's structure and ground state.", "Its Eu has a moment of about 6 μB, which marks it as trivalent, or nearly so. The real trivalent ion has no moment in its ground state, since its orbital moment, which is left out here, cancels its spin. r²SCAN+U also puts its one empty majority-spin 4f level at or just above the Fermi level, which closes any real gap or makes it far too narrow.", "The ground state's band edges weren't searched for again with spin–orbit coupling, so its gap with that may be too wide."]}, "run_times": {"this_property": ["r²SCAN+U single point (32 atoms, 32 k-points, spin-polarised, light settings): 46 s on 4 vCPUs (AMD EPYC).", "r²SCAN+U single point with exchange couplings (32 atoms, 72 k-points, spin-polarised): 11 min on 32 vCPUs (AMD EPYC).", "UppASD, classical Heisenberg Monte Carlo temperature scan with the model's ground state (6 spins and 400 couplings per cell, supercells of some thousands of spins): 2.0 min on 16 vCPUs (AMD EPYC).", "Together these used 6.5 vCPU-hours."]}}